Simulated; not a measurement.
{"formula": "Bi2W2O9", "space_group": "Pbcn", "property": "electronic permittivity and Born charges", "method": {"name": "HSE06 perturbation theory, with the ions held, on the structure from r²SCAN", "program": "dft", "known_error": "In our tests of HSE06 on 19 crystals without moments, the electronic permittivity was typically 2% from the measured one, and at worst 35% too low."}, "notes": ["Those differ slightly, which adds to the error of any difference between the runs, and can by itself fail a check.", "The indices and the reflectance, at normal incidence, hold well below the gap and above the vibrations, and the polarisability is by Clausius and Mossotti's relation. A single permittivity is a mean over directions, and the single index and the reflectance follow from the mean electronic permittivity. The principal indices are listed lowest first, and the birefringence is their spread.", "Tensors have x along a and y in the plane of a and b, and a Born tensor is that of the atom at its site's listed position, with a row for each direction of the field. An element's sites are numbered in the structure's order.", "The structure's stability wasn't tested in HSE06.", "The values leave out spin–orbit coupling."], "caution": "Some of these results are doubtful; see the notes after them.", "values": {"electronic_permittivity": 5.23, "refractive_index": 2.29, "principal_refractive_indices": [2.233, 2.294, 2.335], "birefringence": 0.103, "reflectance_below_the_gap": 0.153, "electronic_polarisability_Å3_per_formula_unit": 24.7, "electronic_permittivity_tensor": [[5.45, 0, 0], [0, 5.26, 0], [0, 0, 4.98]], "born_charges_e": [{"site": "Bi", "mean": 4.69, "tensor": [[4.45, 0.78, 0.5], [0.32, 4.82, -0.25], [0.02, -0.26, 4.82]]}, {"site": "W", "mean": 7.92, "tensor": [[8.91, -0.76, -0.33], [0.17, 8.06, 0.39], [0.18, -0.57, 6.8]]}, {"site": "O1", "mean": -3.25, "tensor": [[-7.34, 0, 1.81], [0, -1.1, 0], [0.71, 0, -1.3]]}, {"site": "O2", "mean": -2.43, "tensor": [[-1.13, -0.21, -0.16], [-0.13, -3.18, -2.13], [-0.18, -2.04, -2.96]]}, {"site": "O3", "mean": -2.74, "tensor": [[-1.47, 0.35, 0.05], [0.48, -3.97, -2.23], [0.2, -2.0, -2.79]]}, {"site": "O4", "mean": -2.95, "tensor": [[-4.44, 1.18, -1.06], [1.06, -2.17, -0.14], [-0.65, -0.13, -2.23]]}, {"site": "O5", "mean": -2.88, "tensor": [[-2.64, -0.21, -0.25], [-0.48, -3.01, -0.13], [-0.2, 0.18, -2.99]]}]}, "structure": {"cell": {"a": 23.837, "b": 5.437, "c": 5.458}, "sites": [["Bi", "8d", 0.1963, 0.2282, 0.134], ["W", "8d", 0.0764, 0.2543, 0.6666], ["O", "4c", 0, 0.6911, 0.25], ["O", "8d", 0.0655, 0.0423, 0.4256], ["O", "8d", 0.0879, 0.4695, 0.9937], ["O", "8d", 0.1514, 0.1809, 0.7269], ["O", "8d", 0.2498, 0.0121, 0.414]], "relaxed_in": "r²SCAN", "starting_structure": "a measured one from the Crystallography Open Database"}, "ground_state": {"method": "r²SCAN", "program": "dft", "energy_above_hull_meV_per_atom": 0, "magnetic_order": "none"}, "notes_on_the_results": {"notes": ["The field's k-mesh was a little too coarse. So HSE06's response is corrected by two thirds of the change that r²SCAN shows from that mesh to a converged one, since HSE06's electronic permittivity changed by about that share in our tests. Uncorrected, the mean electronic permittivity is 5.22.", "The remaining notes are on the crystal's structure and ground state.", "Without spin–orbit coupling, a wide gap in r²SCAN of an oxide of Bi is typically within about 10% of the measured edge of absorption."]}, "run_times": {"this_property": ["HSE06 single point (52 atoms, 12 k-points): 74 s on 16 vCPUs (AMD EPYC).", "HSE06 DFPT permittivity and Born charges with their ground state (52 atoms, 12 k-points): 47 min on 32 vCPUs (AMD EPYC).", "r²SCAN DFPT permittivity and Born charges with their ground state (52 atoms, 12 k-points): 7.7 min on 16 vCPUs (AMD EPYC).", "r²SCAN DFPT permittivity and Born charges with their ground state (52 atoms, 24 k-points, further k-points of its own for the field's response): 84 s on 16 vCPUs (AMD EPYC).", "Together these used 28 vCPU-hours."]}}